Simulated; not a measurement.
{"formula": "GaAlSb2", "space_group": "P-4m2", "property": "refractive index and optical absorption", "method": {"name": "r²SCAN+rVV10 by independent particles, moved to HSE06's gap, without excitons, local fields, phonons or spin–orbit coupling", "program": "dft", "known_error": "In our tests on 54 crystals with direct gaps over 1.2 eV, it missed the refractive index measured below the gap by 3% on average, while Abbe numbers were about a quarter too high, and absorption near the edge was often only half the measured."}, "notes": ["The onsets share the error of HSE06's gap. In our tests on 150 semiconductors to which it gave 1 to 4 eV, HSE06 missed the measured gap by 0.3 eV on average, and was up to about 1 eV too narrow in ionic ones.", "The remaining notes are on the crystal's structure and ground state.", "Without spin–orbit coupling, a narrow gap in r²SCAN+rVV10 of a compound of Sb, Te, Hg or Tl can be too wide as well as too narrow.", "With spin–orbit coupling a gap in r²SCAN+rVV10 is usually too narrow, so it needn't be nearer the real one than the gap without."], "caution": "Some of these results are doubtful; see the notes after them.", "structure": {"cell": {"a": 4.338, "c": 6.129}, "sites": [["Ga", "1a", 0, 0, 0], ["Al", "1c", 0.5, 0.5, 0.5], ["Sb", "2g", 0, 0.5, 0.2487]], "relaxed_in": "r²SCAN+rVV10", "starting_structure": "a calculated one from the Open Quantum Materials Database"}, "values": {"refractive_index_at_long_wavelengths": 3.4, "electronic_permittivity": 11.5, "refractive_index_at_589_nm": 4.21, "refractive_index_at_589_nm_by_polarisation": {"across c": 4.2, "along c": 4.23}, "birefringence_at_long_wavelengths": 0.003, "birefringence_at_589_nm": 0.034, "abbe_number": null, "onset_of_direct_absorption_at_1_per_μm_eV": 1.32, "onset_above_band_gap_eV": 0.22, "onset_of_direct_absorption_at_10_per_μm_eV": 2.28, "direct_absorption_at_589_nm_per_μm": 3.7, "efficiency_of_an_ideal_solar_cell_0.5_μm_thick_by_direct_absorption_percent": 24.6}, "ground_state": {"method": "r²SCAN+rVV10", "program": "dft", "energy_above_hull_meV_per_atom": 4, "magnetic_order": "none"}, "notes_on_the_results": {"notes": ["Every transition is moved up by 0.36 eV, which makes the least direct gap 1.26 eV, as in HSE06. The band gap in HSE06 is 1.10 eV, and without phonons nothing is absorbed between the two.", "The transition across r²SCAN+rVV10's least direct gap, at Γ, is allowed: its Kane energy 2|p|²/m is 8.84 eV, as a mean over polarisations (9.0 across c and 8.5 along c). That is summed over the 3 transitions within about 0.03 eV of the lowest.", "The polarisations' onsets lie close together: their spread, from where one reaches 1 per μm to where all do, is 0.03 eV.", "Up to 8 eV, the mean ε₂, smoothed, has a peak of 30 at 4.1 eV.", "Light of 589 nm lies above the direct gap, so the index there is the real part of a complex one, which we haven't tested and which can change fast with the wavelength. The mean index rises by 0.5907 from 656 to 486 nm, for an Abbe number of 5.5, which doesn't count, since the crystal absorbs at or near those wavelengths.", "Sunlight (AM1.5G) offers 44.3 mA/cm² above the band gap of 1.10 eV, of which a film 500 nm thick on a mirror, with no reflection at its front, absorbs 33.5 by direct transitions. With only the radiative loss of a perfect absorber with that gap, a film's efficiency would be 24.6%.", "Spin–orbit coupling, which is left out, narrows the least direct gap by 0.23 eV, and may move the onsets by as much. The absorption at 589 nm could then be much stronger."]}, "run_times": {"this_property": ["HSE06 single point with band energies (4 atoms, 108 k-points, bands at 2 k-points): 13 s on 16 vCPUs (AMD EPYC).", "r²SCAN+rVV10 single point with independent-particle optics, 2 runs (4 atoms, 256 k-points): 6 s (1 k-point for the optics, 8 empty bands) and 83 s (22 empty bands) on 4 vCPUs.", "Together these used 9.4 vCPU-minutes."]}}